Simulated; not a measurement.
{"formula": "Cu4Au3Zn4", "space_group": "Immm", "property": "relaxed structure and formation energy", "method": {"name": "r²SCAN", "program": "dft", "known_error": "On alloys and other crystals with few anions or none in our tests, it missed measured formation enthalpies by 0.05 eV per atom and volumes by 1.5% on average. Its competing phases and elements may have used any of our builds. Put on one zero, their energies agreed within 0.13 meV per atom in nine of ten, but about one magnetic run in fifty ended in another state."}, "notes": ["DFT took every step of the relaxation. No distortion of lower symmetry was looked for, except any that an order of spins or orbitals brings, so the crystal may be unstable against one.", "The values with spin–orbit coupling rest on a further run, with no atom moved. All the others leave it out.", "The hull is built from a list of measured and predicted phases of these elements, in the same method. Most of those were relaxed by a learned potential and then loosely by DFT, which in a few left the potential's cell as it was.", "In our tests the cohesive energies of 22 transition metals missed by 0.4 eV per atom on average, and a compound carries its elements' errors in proportion.", "The states at the Fermi level are averaged over about 0.1 eV.", "A label such as Cu1 counts that element's sites, in the structure's order.", "The formation energy is relative to fcc Cu, fcc Au and hcp Zn.", "Our list of phases has no other structure of this formula, so none was compared."], "caution": "Some of these results are doubtful; see the notes after them.", "structure": {"cell": {"a": 2.923, "b": 3.319, "c": 31.482}, "sites": [["Cu", "4i", 0, 0, 0.0898], ["Cu", "4i", 0, 0, 0.2703], ["Au", "2a", 0, 0, 0], ["Au", "4i", 0, 0, 0.3605], ["Zn", "4i", 0, 0, 0.189], ["Zn", "4i", 0, 0, 0.4492]], "relaxed_in": "r²SCAN", "before_relaxation": {"source": "a calculated one from the Alexandria database", "space_group": "Immm", "cell": {"a": 2.954, "b": 3.426, "c": 31.546}, "sites": [["Cu", "4i", 0, 0, 0.0902], ["Cu", "4i", 0, 0, 0.2703], ["Au", "2a", 0, 0, 0], ["Au", "4i", 0, 0, 0.3607], ["Zn", "4i", 0, 0, 0.1885], ["Zn", "4i", 0, 0, 0.4495]]}}, "values": {"formation_energy_eV_per_atom": -0.136, "energy_above_hull_meV_per_atom": 20, "cohesive_energy_eV_per_atom": 3.02, "band_gap_eV": 0.0, "states_at_fermi_level_per_eV_per_atom": 0.25, "unenhanced_sommerfeld_coefficient_mJ_per_K2_per_mol_of_atoms": 0.59, "density_g_per_cm3": 12.03, "volume_Å3_per_atom": 13.88, "magnetic_order": "none", "formation_energy_with_spin_orbit_eV_per_atom": -0.143, "band_gap_with_spin_orbit_eV": 0.0, "states_at_fermi_level_with_spin_orbit_per_eV_per_atom": 0.25, "dimensions_of_bonding": 3, "is_polar": false, "nearest_neighbours_Å": {"Cu–Zn": 2.53, "Au–Zn": 2.71}, "neighbours": {"Cu1": "5 Zn (4 at 2.53 and 1 at 3.12 Å), 5 Au (4 at 2.71 and 1 at 2.83 Å) and 2 Cu at 2.92 Å", "Cu2": "5 Zn (4 at 2.55 and 1 at 2.56 Å), 6 Cu (4 at 2.56 and 2 at 2.92 Å) and 1 Au at 2.84 Å", "Au1": "8 Zn at 2.73 Å, 2 Cu at 2.83 Å and 2 Au at 2.92 Å", "Au2": "5 Zn (4 at 2.71 and 1 at 2.79 Å), 5 Cu (4 at 2.71 and 1 at 2.84 Å) and 2 Au at 2.92 Å", "Zn1": "6 Cu (4 at 2.55, 1 at 2.56 and 1 at 3.12 Å), 4 Au at 2.71 Å and 2 Zn at 2.92 Å", "Zn2": "4 Cu at 2.53 Å, 5 Au (4 at 2.73 and 1 at 2.79 Å) and 2 Zn at 2.92 Å"}, "lowest_mixture_of_other_formulas": [{"formula": "AuZn", "space_group": "P2_13", "share_of_atoms": 0.455, "formation_energy_eV_per_atom": -0.232, "structure_is_by_analogy": true}, {"formula": "Cu3Zn", "space_group": "I4/mmm", "share_of_atoms": 0.364, "formation_energy_eV_per_atom": -0.076, "structure_is_by_analogy": true}, {"formula": "Cu2AuZn", "space_group": "P4/mmm", "share_of_atoms": 0.182, "formation_energy_eV_per_atom": -0.124, "structure_is_from": "Alexandria"}], "energy_above_that_mixture_meV_per_atom": 20}, "notes_on_the_results": {"notes": ["Started from a learned potential's guess instead, DFT relaxes the crystal into another form, which isn't clearly lower.", "The AuZn in the mixture lies 10 meV per atom below a measured form, which is in space group Pm-3m (COD 1510322).", "No lower state came from starting with parallel spins."]}, "run_times": {"relaxation_and_ground_state": ["The learned potential PET-MAD, first guess at the structure, which DFT may not use (11 atoms): 12 s on 4 vCPUs (Intel Xeon).", "r²SCAN single point, 9 runs (11 atoms): from 11 s (240 k-points, light settings) to 29 s (648 k-points) on 4 vCPUs (AMD EPYC), summing to 3.0 min.", "r²SCAN relaxation, 5 runs (11 atoms): from 9 s (144 k-points, 5 steps) to 33 s (648 k-points, 8 steps) on 16 vCPUs (AMD EPYC), summing to 97 s.", "r²SCAN single point with band energies (11 atoms, 320 k-points, bands at 352 k-points): 19 s on 16 vCPUs (AMD EPYC).", "r²SCAN single point with density of states (11 atoms, 121 k-points, 968-point k-mesh for the density of states): 12 s on 16 vCPUs (AMD EPYC).", "r²SCAN+SOC single point with density of states (11 atoms, 121 k-points, 968-point k-mesh for the density of states): 40 s on 16 vCPUs (AMD EPYC).", "Together these used 58 vCPU-minutes."]}}